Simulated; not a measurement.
{"material": "amorphous As₁₄Se₈₆", "family": "infrared chalcogenide glasses", "design": {"base": "Se", "second": "As", "second_percent": 14, "third": null, "third_percent": 0, "fourth": null, "fourth_percent": 0}, "nominal_atomic_percent": {"As": 14.0, "Se": 86.0}, "method": "One cell of this glass, which learned potentials quenched from the melt and DFT then relaxed. One cell's values scatter about the glass's. The melts were cooled under a load, which was chosen to bring six trial glasses near their measured densities. So fast a quench leaves more disorder than a real glass has, and the composition may really crystallise or unmix. VASP then calculated the cells in r²SCAN+rVV10 at one k-point, without spin. A cell counts as relaxed if no force is over 0.15 eV/Å. A learned potential proposes how the ions follow a strain or a field, and directions in which it slides are pinned. That can leave one cell's modulus a fifth too high. The moduli are Voigt's averages, an upper bound. Neighbours are counted within 0.4 Å of the sum of their covalent radii but not across four-membered rings, and their means are over the atoms. The mean bond length averages each kind of bond's median. The formation energy is from the elements' crystals and molecules, whose runs had their own cutoff and k-meshes, with no correction. The electrons' responses are plain r²SCAN's. The spectrum is of independent electrons on a finer mesh, with the empty bands raised by HSE06's shift. Tauc's line is fitted where α is 100,000 to 400,000 per cm. The index is at 1550 nm, from that spectrum alone. The index leaves out the defects' absorption, below the Tauc gap or under 0.25 eV in r²SCAN. A nearly gapless cell's index can be a fifth from the others'.", "check_against_measurements": {"summary": "Against measurements on chalcogenide films and glasses, this method's mean error, and its root-mean-square error in a change, were: density 3% low and 4% (32 cases, and 1 with no value); Young's modulus 14% low and 20% (32 cases); index 7% high and 11% (18 cases); dielectric constant κ 4% high and 24% (8 cases, and 2 with no value); Tauc gap 22% low and 29% (27 cases). Over amorphous materials of all sorts, they were 1% high and 2% for 50 bond lengths, and 1% high and 13% for 53 coordination numbers. Between like materials the Tauc gap did no better than predicting no change. There were too few cases to judge dielectric constant κ. No formation energy or thermal conductivity was compared.", "properties": {"density": {"bar": "met", "least_change_taken_as_resolved": "10%"}, "Young's modulus": {"bar": "missed, with an error in a change of 20%, against a bar of 13% and 44% for predicting no change", "least_change_taken_as_resolved": "22%"}, "refractive index": {"bar": "missed, with an error in a change of 11%, against a bar of 3.5% and 22% for predicting no change", "least_change_taken_as_resolved": "13%"}, "mean bond length": {"bar": "missed, with an error in a change of 2.7% among films, against a bar of 2% and 22% for predicting no change", "least_change_taken_as_resolved": "4%"}, "mean coordination number": {"bar": "missed, with an error in a change of 13% (15% among films), against a bar of 10% and 69% for predicting no change", "least_change_taken_as_resolved": "17%"}}, "failed": {"Tauc gap, between like materials": "an error in a change of 29%, against a bar of 9% and 24% for predicting no change"}}, "atoms_in_the_cell": {"As": 14, "Se": 86}, "density_g_per_cm3": 4.077, "youngs_modulus_gpa": 8.863, "mean_coordination": 2.16, "mean_bond_length_angstrom": 2.383, "formation_energy_ev_per_atom": 0.052, "static_dielectric_constant": 12.716, "refractive_index": 2.632, "tauc_gap_ev": 1.471, "bulk_modulus_gpa": 9.773, "shear_modulus_gpa": 3.285, "electronic_dielectric_constant": 6.758, "hse06_gap_between_levels_at_gamma_ev": 1.178, "failures": [], "structure_from_the_learned_potential": {"cubic_cell_side_angstrom": 14.659, "positions_angstrom": {"As": [[2.641, 11.356, 13.656], [9.209, 6.27, 11.767], [6.501, 8.552, 9.504], [0.849, 9.771, 9.722], [8.749, 10.025, 11.237], [12.12, 14.231, 10.794], [10.735, 1.784, 8.905], [11.589, 12.829, 4.922], [6.397, 12.849, 2.143], [9.654, 13.314, 7.823], [0.53, 10.396, 1.712], [5.827, 1.468, 10.075], [11.653, 12.753, 13.945], [8.646, 6.544, 4.585]], "Se": [[8.327, 5.766, 13.974], [9.636, 7.055, 0.78], [12.771, 10.294, 2.044], [6.082, 11.198, 0.36], [6.35, 5.944, 4.166], [7.586, 12.149, 8.182], [0.668, 8.032, 1.257], [13.581, 13.525, 2.043], [2.863, 7.493, 1.949], [10.832, 4.148, 9.474], [11.381, 13.904, 2.777], [12.7, 5.229, 6.55], [8.344, 10.56, 0.357], [4.346, 9.364, 5.554], [3.054, 4.62, 5.675], [5.821, 7.795, 6.526], [8.613, 1.568, 7.805], [3.553, 12.759, 10.223], [5.871, 6.244, 9.247], [10.32, 4.139, 11.773], [8.293, 8.697, 5.584], [14.512, 9.424, 11.878], [10.055, 0.778, 10.973], [2.191, 11.98, 6.668], [2.97, 6.409, 7.147], [12.399, 7.334, 10.657], [4.092, 13.306, 2.674], [6.462, 5.009, 11.137], [13.605, 5.315, 11.001], [14.382, 12.978, 8.705], [9.285, 13.326, 13.68], [8.828, 0.241, 0.723], [6.464, 0.559, 12.264], [14.02, 2.178, 11.172], [4.059, 10.777, 9.017], [9.303, 13.416, 5.418], [11.628, 12.027, 11.671], [0.011, 8.001, 8.271], [6.996, 4.455, 2.412], [0.395, 5.081, 14.342], [3.686, 14.561, 0.704], [8.909, 8.793, 9.18], [1.251, 4.808, 4.169], [13.175, 11.345, 7.557], [11.122, 7.624, 12.593], [10.938, 11.161, 8.281], [1.815, 13.458, 14.557], [1.631, 3.147, 14.593], [12.019, 8.769, 6.022], [13.135, 6.941, 5.015], [4.473, 12.145, 12.263], [1.111, 1.214, 9.922], [4.204, 2.986, 10.986], [6.866, 11.316, 3.914], [11.747, 10.394, 14.604], [0.8, 12.298, 4.81], [7.889, 2.569, 3.503], [3.724, 0.337, 6.463], [6.65, 2.457, 13.605], [0.614, 11.61, 12.39], [10.773, 4.028, 5.905], [8.96, 5.293, 6.65], [4.327, 5.365, 13.815], [5.164, 9.715, 3.428], [7.702, 12.186, 10.502], [13.398, 0.453, 12.65], [6.807, 8.752, 11.906], [10.401, 9.456, 4.527], [12.123, 0.134, 6.34], [14.484, 1.016, 1.752], [4.346, 12.664, 6.092], [7.459, 3.09, 9.474], [6.095, 1.167, 3.868], [8.903, 2.298, 14.3], [3.073, 9.08, 10.299], [3.709, 3.893, 0.822], [14.324, 0.052, 7.031], [4.38, 7.553, 0.232], [1.153, 1.296, 3.651], [8.196, 8.594, 1.732], [14.644, 2.968, 4.83], [1.169, 6.007, 8.667], [0.746, 10.023, 4.059], [2.833, 1.062, 11.478], [5.71, 1.437, 6.268], [0.936, 5.775, 12.14]]}}, "structure_relaxed_by_dft": {"cubic_cell_side_angstrom": 14.726, "positions_angstrom": {"As": [[2.69, 11.62, 13.499], [9.216, 5.928, 12.286], [6.395, 8.66, 9.64], [0.859, 9.903, 9.567], [8.763, 10.303, 11.178], [12.249, 14.563, 11.154], [10.713, 1.756, 9.025], [11.956, 13.21, 4.696], [6.147, 12.642, 2.179], [9.804, 12.956, 7.582], [0.588, 10.608, 1.359], [5.803, 1.351, 10.103], [11.487, 12.677, 13.963], [8.854, 6.344, 4.818]], "Se": [[8.703, 5.431, 14.606], [9.72, 7.192, 1.095], [12.918, 10.38, 1.82], [5.815, 10.973, 0.391], [6.533, 5.747, 4.521], [7.577, 12.133, 7.927], [0.73, 8.235, 0.928], [13.76, 13.816, 1.802], [2.983, 7.709, 1.374], [10.754, 4.083, 9.729], [11.538, 14.148, 2.515], [12.914, 5.116, 6.795], [8.11, 10.495, 0.37], [4.504, 9.1, 6.039], [3.404, 4.445, 6.358], [6.159, 7.612, 6.868], [8.551, 1.619, 7.913], [3.59, 13.002, 10.159], [6.057, 6.219, 9.849], [10.344, 3.84, 12.061], [8.701, 8.635, 5.515], [14.682, 9.649, 11.804], [10.018, 0.723, 11.063], [2.123, 11.873, 6.518], [3.217, 6.316, 7.73], [12.16, 7.426, 10.729], [3.862, 13.269, 2.649], [6.529, 5.794, 12.058], [13.439, 5.482, 11.029], [13.909, 13.161, 8.696], [9.129, 13.18, 13.545], [8.597, 14.544, 0.651], [6.236, 0.701, 12.451], [14.044, 2.369, 12.043], [4.048, 11.048, 8.865], [9.59, 13.036, 5.167], [11.874, 12.236, 11.643], [0.011, 8.035, 8.267], [7.069, 4.345, 2.65], [0.273, 5.198, 14.438], [3.817, 14.597, 0.672], [8.783, 8.861, 9.251], [1.987, 4.753, 4.5], [13.144, 11.368, 7.356], [10.93, 7.64, 12.704], [10.954, 10.844, 8.08], [1.908, 13.761, 14.357], [1.736, 3.382, 14.27], [12.445, 8.598, 5.681], [13.318, 6.526, 4.98], [4.584, 12.308, 12.135], [0.843, 1.293, 10.625], [4.062, 2.954, 10.552], [6.777, 11.218, 3.98], [11.616, 10.33, 14.581], [0.712, 12.319, 4.677], [7.895, 2.353, 3.594], [3.506, 0.419, 6.437], [6.808, 2.485, 13.852], [0.662, 11.848, 12.226], [10.881, 3.965, 6.398], [9.199, 5.457, 7.045], [4.048, 5.741, 13.034], [5.073, 9.534, 3.862], [7.741, 12.406, 10.226], [13.118, 0.584, 13.303], [6.868, 9.137, 12.046], [10.685, 9.13, 4.243], [12.258, 0.513, 6.056], [0.054, 1.193, 1.724], [4.183, 12.856, 6.031], [7.306, 3.033, 9.31], [6.032, 1.02, 3.867], [9.009, 1.949, 14.518], [3.118, 9.277, 10.111], [3.827, 4.264, 0.14], [14.316, 0.073, 7.043], [4.321, 7.888, 14.239], [1.362, 1.267, 3.683], [8.096, 8.622, 1.884], [0.401, 3.066, 4.866], [1.183, 6.119, 8.944], [0.793, 10.155, 3.688], [2.903, 1.25, 11.76], [5.565, 1.393, 6.24], [0.65, 6.043, 12.243]]}}, "run_times": ["melt and quench on a learned NEP in LAMMPS, and an anneal on PET-MAD-S 1.6, 6 runs (100 atoms): 725 to 1,108 s each on 4 vCPUs (AMD EPYC, Intel Xeon).", "r²SCAN+rVV10 relaxation in VASP, 6 runs (100 atoms): 564 to 3,057 s each on 16 vCPUs (AMD EPYC, Intel Xeon).", "r²SCAN response to a field in VASP, 3 runs (100 atoms): 1,364 to 3,310 s each on 16 vCPUs (AMD EPYC, Intel Xeon).", "r²SCAN+rVV10 force constants in VASP, 3 runs (100 atoms): 422 to 781 s each on 16 vCPUs (AMD EPYC, Intel Xeon).", "r²SCAN+rVV10 elastic constants in VASP, 5 runs (100 atoms): 684 to 1,525 s each on 16 vCPUs (AMD EPYC, Intel Xeon).", "HSE06 levels in VASP, 4 runs (100 atoms): 198 to 472 s each on 16 vCPUs (AMD EPYC, Intel Xeon).", "r²SCAN optical spectrum in VASP, 4 runs (100 atoms): 577 to 844 s each on 16 vCPUs (AMD EPYC, Intel Xeon).", "r²SCAN response to a field in VASP, with no result: 3,125 s on 16 vCPUs (Intel Xeon).", "r²SCAN+rVV10 elastic constants in VASP, with no result: 1,231 s on 16 vCPUs (AMD EPYC)."]}